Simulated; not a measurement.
{"formula": "Ag6AuGe", "space_group": "Amm2", "property": "relaxed structure and formation energy", "method": {"name": "r²SCAN", "program": "dft", "known_error": "On alloys and other crystals with few anions or none in our tests, it missed measured formation enthalpies by 0.05 eV per atom and volumes by 1.5% on average. Its competing phases and elements may have used any of our builds. Put on one zero, their energies agreed within 0.13 meV per atom in nine of ten, but about one magnetic run in fifty ended in another state."}, "notes": ["A learned potential took the relaxation's first steps, and DFT finished it. No distortion of lower symmetry was looked for, except any that an order of spins or orbitals brings, so the crystal may be unstable against one.", "The values with spin–orbit coupling rest on a further run, with no atom moved. All the others leave it out.", "The hull is built from a list of measured and predicted phases of these elements, in the same method. Most of those were relaxed by a learned potential and then loosely by DFT, which in a few left the potential's cell as it was.", "In our tests the cohesive energies of 22 transition metals missed by 0.4 eV per atom on average, and a compound carries its elements' errors in proportion.", "The states at the Fermi level are averaged over about 0.1 eV.", "A label such as Ag1 counts that element's sites, in the structure's order.", "The formation energy is relative to fcc Ag, fcc Au and diamond Ge.", "Our list of phases has no other structure of this formula, so none was compared."], "values": {"formation_energy_eV_per_atom": 0.042, "energy_above_hull_meV_per_atom": 74, "cohesive_energy_eV_per_atom": 3.02, "band_gap_eV": 0.0, "states_at_fermi_level_per_eV_per_atom": 0.27, "unenhanced_sommerfeld_coefficient_mJ_per_K2_per_mol_of_atoms": 0.64, "density_g_per_cm3": 10.99, "volume_Å3_per_atom": 17.32, "magnetic_order": "none", "formation_energy_with_spin_orbit_eV_per_atom": 0.042, "band_gap_with_spin_orbit_eV": 0.0, "states_at_fermi_level_with_spin_orbit_per_eV_per_atom": 0.28, "dimensions_of_bonding": 3, "is_polar": true, "nearest_neighbours_Å": {"Ag–Ag": 2.87, "Au–Ge": 2.87, "Ag–Au": 2.89, "Ag–Ge": 2.89}, "neighbours": {"Ag1": "2 Au at 2.89 Å and 10 Ag at 2.89 to 2.92 Å [anticuboctahedron]", "Ag2": "2 Ge at 2.89 Å and 10 Ag (2 at 2.89, 2 at 2.90 and 6 at 2.91 Å) [anticuboctahedron]", "Ag3": "8 Ag at 2.87 to 2.92 Å, 2 Au at 2.89 and 2.91 Å and 2 Ge at 2.93 Å [anticuboctahedron]", "Ag4": "8 Ag at 2.88 to 2.92 Å, 2 Ge at 2.90 Å and 2 Au at 2.93 Å [anticuboctahedron]", "Au": "2 Ge at 2.87 Å and 10 Ag (4 at 2.89, 2 at 2.91 and 4 at 2.93 Å) [anticuboctahedron]", "Ge": "2 Au at 2.87 Å and 10 Ag (2 at 2.89, 4 at 2.90 and 4 at 2.93 Å) [anticuboctahedron]"}, "lowest_mixture_of_other_formulas": [{"formula": "Ag8Au", "space_group": "I4/mmm", "share_of_atoms": 0.675, "formation_energy_eV_per_atom": -0.03, "structure_is_from": "Alexandria"}, {"formula": "Ag3Au", "space_group": "Pm-3m", "share_of_atoms": 0.2, "formation_energy_eV_per_atom": -0.059, "structure_is_from": "the Materials Project"}, {"formula": "Ge", "share_of_atoms": 0.125}], "energy_above_that_mixture_meV_per_atom": 74}, "structure": {"cell": {"a": 4.755, "b": 5.787, "c": 10.07}, "sites": [["Ag", "2a", 0, 0, 0], ["Ag", "2b", 0.5, 0, 0.1639], ["Ag", "4d", 0, 0.2481, 0.2516], ["Ag", "4e", 0.5, 0.2497, 0.9136], ["Au", "2a", 0, 0, 0.5034], ["Ge", "2b", 0.5, 0, 0.6636]], "relaxed_in": "r²SCAN", "before_relaxation": {"source": "a calculated one from the Alexandria database", "space_group": "Amm2", "cell": {"a": 4.902, "b": 5.794, "c": 10.116}, "sites": [["Ag", "2a", 0, 0, 0], ["Ag", "2b", 0.5, 0, 0.1649], ["Ag", "4d", 0, 0.2487, 0.2517], ["Ag", "4e", 0.5, 0.2497, 0.9139], ["Au", "2a", 0, 0, 0.502], ["Ge", "2b", 0.5, 0, 0.6641]]}}, "notes_on_the_results": {"notes": ["No lower state came from starting with parallel or opposed spins."]}, "run_times": {"relaxation_and_ground_state": ["The learned potential PET-MAD, first guess at the structure, which DFT may not use (8 atoms): 16 s on 4 vCPUs (AMD EPYC).", "r²SCAN single point, 9 runs (8 atoms): from 12 s (240 k-points, light settings) to 32 s (672 k-points) on 4 vCPUs, summing to 2.9 min.", "r²SCAN single point, 4 runs (16 atoms, spin-polarised, light settings): from 12 s (120 k-points) to 20 s (128 k-points) on 16 vCPUs (AMD EPYC), summing to 66 s.", "r²SCAN relaxation (8 atoms, 256 k-points, 5 steps): 12 s on 16 vCPUs (AMD EPYC).", "r²SCAN single point with band energies (8 atoms, 336 k-points, bands at 266 k-points): 16 s on 16 vCPUs (AMD EPYC).", "r²SCAN single point with density of states (8 atoms, 150 k-points, 1,200-point k-mesh for the density of states): 36 s on 4 vCPUs (AMD EPYC).", "r²SCAN+SOC single point with density of states (8 atoms, 150 k-points, 1,200-point k-mesh for the density of states): 35 s on 16 vCPUs (AMD EPYC).", "Together these used 49 vCPU-minutes."]}}